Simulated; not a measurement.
{"formula": "RbCl", "space_group": "Fm-3m", "property": "the band gap in LAK, TASK, mTASK or HLE17, semilocal stand-ins for a hybrid", "method": {"name": "a meta-GGA made for gaps, starting from the crystal as relaxed in r²SCAN+rVV10", "program": "VASP 6.6.1", "settings": {"functional": "TASK"}, "run_in": "TASK", "in_general": "Each meta-GGA is self-consistent on the ground state's structure and magnetic order, without spin–orbit coupling. In our tests against measured gaps, mean errors for s–p semiconductors and wide-gap insulators were: TASK +0.1 and −0.5 eV, mTASK +0.4 and +0.5, LAK −0.2 and −2.4, HLE17 −0.3 and −1.7, and r²SCAN −0.6 and −2.5. All were low for oxides with empty d shells, and TASK averaged −0.7 in oxides and fluorides. VASP gives the levels, and our own scripts find the band edges. Any check in GPAW calls Libxc through a wrapper of our own for LAK and HLE17, and makes some of its PAW files afresh."}, "values": {"band_gap_in_TASK_in_eV": 8.54, "excess_of_the_least_direct_gap_over_the_band_gap_in_TASK_in_eV": 0}, "structure": {"cell": {"a": 6.547}, "sites": [["Rb", "4a", 0, 0, 0], ["Cl", "4b", 0.5, 0.5, 0.5]], "relaxed_in": "r²SCAN+rVV10", "starting_structure": "a measured one from the Crystallography Open Database"}, "notes_on_the_results": {"notes": ["Band gap in TASK, by VASP, on the structure that r²SCAN+rVV10 gave: 8.54 eV, direct, at Γ.", "Band gap in r²SCAN+rVV10 itself, by our DFT code in the ground state: 5.53 eV, direct, at Γ."]}, "run_times": {"this_calculation": ["VASP, TASK ground state and band-edge search (2 atoms, 5×5×5 k-mesh): 28 s on 16 vCPUs (AMD EPYC)."]}}